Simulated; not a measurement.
{"formula": "Pt5Ag4", "space_group": "I4/mmm", "property": "relaxed structure and formation energy", "method": {"name": "r²SCAN", "program": "our DFT code", "known_error": "On alloys and other crystals with few anions or none in our tests, it missed measured formation enthalpies by 0.05 eV per atom and volumes by 1.5% on average. Its competing phases and elements may have used any of our builds. Put on one zero, their energies agreed within 0.13 meV per atom in nine of ten, but about one magnetic run in fifty ended in another state."}, "notes": ["A learned potential took the relaxation's first steps, and DFT finished it. No distortion of lower symmetry was looked for, except any that an order of spins or orbitals brings, so the crystal may be unstable against one.", "The values with spin–orbit coupling rest on a further run, with no atom moved. All the others leave it out. In our tests on six compounds, our DFT code and VASP differed by 0.01 eV per atom on average in the coupling's effect on the formation energy.", "The hull is built from a list of measured and predicted phases of these elements, in the same method. Most of those were relaxed by a learned potential and then loosely by DFT, which in a few left the potential's cell as it was.", "In our tests the cohesive energies of 22 transition metals missed by 0.4 eV per atom on average, and a compound carries its elements' errors in proportion.", "The states at the Fermi level are averaged over about 0.1 eV.", "A label such as Pt1 counts that element's sites, in the structure's order.", "The formation energy is relative to fcc Pt and fcc Ag.", "Our list of phases has no other structure of this formula, so none was compared."], "values": {"formation_energy_eV_per_atom": 0.001, "energy_above_hull_meV_per_atom": 73, "cohesive_energy_eV_per_atom": 4.43, "band_gap_eV": 0.0, "states_at_fermi_level_per_eV_per_atom": 0.44, "unenhanced_sommerfeld_coefficient_mJ_per_K2_per_mol_of_atoms": 1.03, "density_g_per_cm3": 16.25, "volume_Å3_per_atom": 15.97, "magnetic_order": "none", "formation_energy_with_spin_orbit_eV_per_atom": 0.015, "band_gap_with_spin_orbit_eV": 0.0, "states_at_fermi_level_with_spin_orbit_per_eV_per_atom": 0.55, "dimensions_of_bonding": 3, "is_polar": false, "nearest_neighbours_Å": {"Pt–Ag": 2.81, "Pt–Pt": 2.81}, "neighbours": {"Pt1": "8 Pt at 2.81 Å and 4 Ag at 2.84 Å [cuboctahedron]", "Pt2": "6 Pt (2 at 2.81 and 4 at 2.83 Å) and 6 Ag (4 at 2.81 and 2 at 2.86 Å) [cuboctahedron]", "Ag": "7 Pt (4 at 2.81, 1 at 2.84 and 2 at 2.86 Å) and 5 Ag (4 at 2.82 and 1 at 2.87 Å) [cuboctahedron]"}, "lowest_mixture_of_other_formulas": [{"formula": "PtAg", "space_group": "R-3m", "share_of_atoms": 0.889, "formation_energy_eV_per_atom": -0.082, "structure_is_from": "the Materials Project"}, {"formula": "Pt", "share_of_atoms": 0.111}], "energy_above_that_mixture_meV_per_atom": 73}, "structure": {"cell": {"a": 8.555, "c": 3.928}, "sites": [["Pt", "2a", 0, 0, 0], ["Pt", "8h", 0.3344, 0.3344, 0], ["Ag", "8i", 0.3322, 0, 0]], "relaxed_in": "r²SCAN", "before_relaxation": {"source": "a calculated one from the Alexandria database", "space_group": "I4/mmm", "cell": {"a": 8.646, "c": 3.953}, "sites": [["Pt", "2a", 0, 0, 0], ["Pt", "8h", 0.3344, 0.3344, 0], ["Ag", "8i", 0.3316, 0, 0]]}}, "notes_on_the_results": {"notes": ["No lower state came from starting with parallel spins."]}, "run_times": {"relaxation_and_ground_state": ["The learned potential PET-MAD, first guess at the structure, which DFT may not use (9 atoms): 15 s on 4 vCPUs (AMD EPYC).", "Our DFT code, r²SCAN single point, 5 runs (9 atoms): from 10 s (320 k-points, light settings) to 34 s (648 k-points) on 4 vCPUs (Intel Xeon), summing to 1.7 min.", "Our DFT code, r²SCAN relaxation (9 atoms, 320 k-points, 5 steps): 11 s on 16 vCPUs (Intel Xeon).", "Our DFT code, r²SCAN single point with band energies (9 atoms, 320 k-points, bands at 150 k-points): 15 s on 16 vCPUs (Intel Xeon).", "Our DFT code, r²SCAN single point with density of states (9 atoms, 192 k-points, 1,536-point k-mesh for the density of states): 30 s on 4 vCPUs (Intel Xeon).", "Our DFT code, r²SCAN+SOC single point with density of states (9 atoms, 192 k-points, 1,536-point k-mesh for the density of states): 40 s on 16 vCPUs (Intel Xeon).", "Together these used 27 vCPU-minutes."]}}